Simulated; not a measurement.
{"formula": "Y6Rh5Pd", "space_group": "Cmmm", "property": "Bader charges", "method": {"name": "r²SCAN, with Bader's analysis of the density", "program": "our DFT code", "known_error": "In our tests on over 100 crystals, our DFT code's and VASP's mean charges of an element differed by 0.01 e in the median, and by about 0.3 e at most, in perchlorates, where our DFT code's match a calculation with all the electrons."}, "notes": ["A Bader charge is not an oxidation state: in a salt it's usually smaller, and in an alloy it also counts how the atoms share the space.", "Our own script averages the atoms' charges, and gives any maximum of the density on a bond between two like atoms of a non-metal or metalloid to those atoms.", "Electrons between the atoms, as in an electride, count as an atom's unless the density has a maximum there."], "values": {"mean_charges_e": {"Y": 1.62, "Rh": -1.65, "Pd": -1.45}, "mean_basin_volumes_Å3": {"Y": 14.7, "Rh": 25.8, "Pd": 25.0}}, "structure": {"cell": {"a": 4.85, "b": 14.559, "c": 6.854}, "sites": [["Y", "4k", 0, 0, 0.2468], ["Y", "8n", 0, 0.3318, 0.2492], ["Rh", "2b", 0.5, 0, 0], ["Rh", "4i", 0, 0.1666, 0], ["Rh", "4j", 0, 0.1662, 0.5], ["Pd", "2c", 0.5, 0, 0.5]], "relaxed_in": "r²SCAN", "starting_structure": "a calculated one from the Alexandria database"}, "ground_state": {"method": "r²SCAN", "program": "our DFT code", "energy_above_hull_meV_per_atom": 7, "magnetic_order": "none"}, "run_times": {"this_property": ["Our DFT code, r²SCAN single point with Bader charges (12 atoms, 420 k-points): 15 s on 16 vCPUs (AMD EPYC)."]}}